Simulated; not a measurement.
{"formula": "BaCa3Pt", "space_group": "P-1", "property": "Bader charges", "method": {"name": "r²SCAN+rVV10, with Bader's analysis of the density", "program": "our DFT code", "known_error": "In our tests on over 100 crystals, our DFT code's and VASP's mean charges of an element differed by 0.01 e in the median, and by about 0.3 e at most, in perchlorates, where our DFT code's match a calculation with all the electrons."}, "notes": ["Sites are numbered by element in the order of the structure's list, and are given only where an element's atoms differ by 0.05 e or more.", "A Bader charge is not an oxidation state: in a salt it's usually smaller, and in an alloy it also counts how the atoms share the space.", "Our own script averages the atoms' charges, and gives any maximum of the density on a bond between two like atoms of a non-metal or metalloid to those atoms.", "Electrons between the atoms, as in an electride, count as an atom's unless the density has a maximum there.", "The values leave out spin–orbit coupling."], "caution": "The crystal's structure or ground state is in some doubt; see the notes after the results.", "structure": {"cell": {"a": 6.992, "b": 7.951, "c": 8.142, "alpha": 117.19, "beta": 90.54, "gamma": 90.09}, "sites": [["Ba", "2i", 0.1789, 0.8639, 0.6328], ["Ca", "2i", 0.1885, 0.3585, 0.1215], ["Ca", "2i", 0.3164, 0.8566, 0.1218], ["Ca", "2i", 0.3302, 0.3811, 0.6513], ["Pt", "1a", 0, 0, 0], ["Pt", "1e", 0.5, 0.5, 0]], "relaxed_in": "r²SCAN+rVV10", "starting_structure": "a calculated one from the Alexandria database"}, "values": {"mean_charges_e": {"Ba": 0.74, "Ca": 0.75, "Pt": -2.98}, "charges_of_unlike_sites_e": {"Ca1": 1.1, "Ca2": 0.98, "Ca3": 0.17, "Pt1": -2.67, "Pt2": -3.3}, "mean_basin_volumes_Å3": {"Ba": 42.4, "Ca": 32.3, "Pt": 62.1}}, "ground_state": {"method": "r²SCAN+rVV10", "program": "our DFT code", "energy_above_hull_meV_per_atom": 52, "magnetic_order": "none"}, "notes_on_the_results": {"notes": ["The remaining notes are on the crystal's structure and ground state.", "Another structure of this formula, one from Alexandria in space group I4mm, lies 13 meV per atom below the crystal."]}, "run_times": {"this_property": ["Our DFT code, r²SCAN+rVV10 single point with Bader charges (10 atoms, 240 k-points): 40 s on 16 vCPUs (Intel Xeon)."]}}